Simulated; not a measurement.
{"formula": "Mg3CdO4", "space_group": "Pmmm", "property": "phonon spectrum", "method": {"name": "harmonic phonons by finite displacements in r²SCAN", "program": "The DFT code for the forces and phonopy 4.13 for the interpolation, with our own scripts for the force constants and sums", "known_error": "In our tests of r²SCAN on insulators without moments, the highest optical frequency at Γ, without any longitudinal shift, was typically 1.3% from the measured one (91 crystals) and the entropy at 298 K 1.2% (62), with nine in ten within about 6 and 4%, but one soft polar mode was 30% too low."}, "notes": ["The force constants are from frozen waves at 10 distinct wavevectors, on a superlattice that is at least 10 Å across.", "The LO–TO splitting is from Born charges and ε∞ found by perturbation theory with r²SCAN.", "The optical frequencies at Γ are without the shift of the longitudinal modes.", "The sums over the modes are given whether or not the crystal survives to each temperature, and leave out anharmonicity and thermal expansion.", "An instability between the calculated wavevectors could be missed, as could a weak one to a uniform strain.", "The Debye temperature is that of a Debye spectrum with the same mean frequency, and can lie far from the usual one, which rests on the sound waves.", "The dispersion's lines are in the reciprocal axes of the conventional cell, and run from Γ up to the wave that doubles the primitive cell. A point with * is interpolated, which is least sure for the lowest branches, and can make a real mode imaginary. At ζ = 0 the longitudinal modes have their shift for that direction.", "Wavevectors q are in the reciprocal axes of the conventional cell.", "The remaining notes are on the crystal's structure and ground state.", "The gap in r²SCAN is typically 20 to 30% too narrow, by our tests."], "caution": "The crystal's structure or ground state is in some doubt; see the notes after the results.", "structure": {"cell": {"a": 3.06, "b": 4.381, "c": 6.207}, "sites": [["Mg", "1a", 0, 0, 0], ["Mg", "2t", 0.5, 0.5, 0.2396], ["Cd", "1c", 0, 0, 0.5], ["O", "1e", 0, 0.5, 0], ["O", "1g", 0, 0.5, 0.5], ["O", "2s", 0.5, 0, 0.2234]], "relaxed_in": "r²SCAN", "starting_structure": "a calculated one from the Open Quantum Materials Database"}, "values": {"has_imaginary_modes": false, "highest_frequency_cm-1": 667, "optical_frequencies_at_gamma_cm-1": [123, 182, 191, 193, 213, 259, 267, 276, 276, 324, 326, 340, 373, 374, 380, 448, 450, 465, 507, 572, 590], "highest_longitudinal_frequency_at_gamma_cm-1": 667, "frequencies_at_zone_boundary_cm-1": {"q = (0, 0, 1/2)": [89, 98, 116, 144, 147, 155, 223, 232, 261, 272, 280, 301, 311, 320, 358, 374, 392, 410, 439, 463, 473, 570, 606, 663], "q = (0, 1/2, 0)": [94, 110, 165, 186, 187, 210, 222, 228, 230, 232, 252, 269, 292, 368, 368, 375, 406, 417, 446, 473, 496, 527, 577, 639], "q = (0, 1/2, 1/2)": [98, 131, 165, 177, 199, 202, 222, 230, 242, 260, 261, 283, 312, 343, 367, 386, 388, 405, 430, 435, 512, 541, 585, 650], "q = (1/2, 0, 0)": [122, 130, 155, 210, 213, 248, 266, 266, 286, 294, 299, 330, 348, 374, 380, 383, 385, 399, 423, 505, 518, 549, 558, 578], "q = (1/2, 0, 1/2)": [123, 134, 154, 251, 256, 258, 260, 266, 266, 278, 306, 322, 362, 368, 374, 385, 388, 417, 445, 475, 536, 546, 550, 558], "q = (1/2, 1/2, 0)": [139, 152, 185, 217, 218, 238, 250, 259, 275, 313, 320, 335, 335, 338, 379, 401, 429, 470, 472, 476, 500, 516, 517, 596], "q = (1/2, 1/2, 1/2)": [141, 145, 187, 225, 236, 243, 272, 275, 284, 290, 304, 333, 347, 359, 417, 418, 421, 446, 451, 455, 499, 512, 531, 588]}, "dispersion_cm-1": {"(ζ, 0, 0)": {"ζ = 0": [0, 0, 0, 144, 182, 191, 213, 217, 259, 267, 276, 296, 324, 326, 340, 373, 380, 415, 448, 465, 507, 572, 590, 651], "ζ = 1/8*": [54, 62, 95, 170, 183, 186, 232, 250, 263, 264, 273, 313, 319, 322, 332, 378, 397, 429, 441, 459, 500, 570, 579, 647], "ζ = 1/4*": [104, 106, 138, 174, 207, 241, 246, 258, 274, 280, 306, 307, 313, 327, 339, 387, 415, 433, 441, 458, 495, 558, 565, 631], "ζ = 3/8*": [120, 129, 152, 183, 234, 243, 251, 282, 286, 289, 303, 304, 339, 346, 363, 395, 404, 411, 428, 488, 509, 545, 560, 603], "ζ = 1/2": [122, 130, 155, 210, 213, 248, 266, 266, 286, 294, 299, 330, 348, 374, 380, 383, 385, 399, 423, 505, 518, 549, 558, 578]}, "(0, ζ, 0)": {"ζ = 0": [0, 0, 0, 123, 185, 191, 193, 213, 267, 276, 276, 324, 326, 340, 373, 374, 380, 448, 450, 458, 475, 507, 590, 667], "ζ = 1/8*": [43, 43, 69, 128, 186, 188, 194, 214, 260, 274, 275, 308, 318, 360, 373, 373, 386, 448, 449, 449, 479, 508, 591, 664], "ζ = 1/4*": [74, 80, 133, 142, 183, 190, 196, 217, 247, 262, 268, 294, 306, 371, 371, 385, 393, 425, 448, 454, 495, 507, 589, 654], "ζ = 3/8*": [90, 103, 158, 178, 184, 203, 204, 220, 232, 241, 258, 288, 292, 368, 369, 384, 401, 415, 446, 464, 502, 516, 583, 644], "ζ = 1/2": [94, 110, 165, 186, 187, 210, 222, 228, 230, 232, 252, 269, 292, 368, 368, 375, 406, 417, 446, 473, 496, 527, 577, 639]}, "(0, 0, ζ)": {"ζ = 0": [0, 0, 0, 123, 182, 193, 194, 213, 259, 267, 276, 324, 326, 338, 373, 374, 380, 380, 450, 465, 481, 572, 590, 667], "ζ = 1/8*": [27, 31, 52, 123, 178, 184, 199, 218, 258, 269, 275, 323, 325, 333, 374, 376, 378, 384, 448, 466, 479, 572, 592, 667], "ζ = 1/4*": [53, 61, 100, 122, 168, 168, 210, 225, 259, 274, 274, 318, 320, 323, 371, 374, 382, 393, 445, 469, 473, 571, 598, 665], "ζ = 3/8*": [76, 86, 120, 139, 152, 155, 220, 230, 260, 273, 278, 306, 313, 321, 362, 374, 389, 404, 441, 466, 471, 571, 604, 664], "ζ = 1/2": [89, 98, 116, 144, 147, 155, 223, 232, 261, 272, 280, 301, 311, 320, 358, 374, 392, 410, 439, 463, 473, 570, 606, 663]}}, "density_of_states": {"bin_width_cm-1": 40, "percent_of_modes": [0, 1, 3, 8, 6, 8, 15, 11, 7, 10, 8, 7, 7, 4, 4, 2, 1]}, "mean_frequency_cm-1": 335, "mean_frequency_by_element_cm-1": {"Mg": 308, "Cd": 159, "O": 400}, "debye_temperature_of_the_mean_frequency_K": 643, "widest_gap_cm-1": 0, "zero_point_energy_meV_per_atom": 62.4, "vibrational_free_energy_meV_per_atom": {"50 K": 62, "100 K": 61, "200 K": 54, "298 K": 39, "600 K": -44, "1000 K": -211}, "vibrational_entropy_J_per_K_mol_atoms": {"50 K": 0.6, "100 K": 3.3, "200 K": 11.1, "298 K": 18.2, "600 K": 33.6, "1000 K": 45.9}, "isochoric_heat_capacity_J_per_K_mol_atoms": {"50 K": 1.7, "100 K": 7.0, "200 K": 15.7, "298 K": 19.8, "600 K": 23.5, "1000 K": 24.4}, "isochoric_specific_heat_at_298_K_J_per_g_K": 0.636, "mean_on_site_force_constant_N_per_m": {"Mg": 151, "Cd": 212, "O": 166}, "rms_displacement_along_one_axis_at_298_K_Å": {"Mg": 0.072, "Cd": 0.063, "O": 0.073}, "rms_displacement_along_one_axis_at_0_K_Å": {"Mg": 0.05, "Cd": 0.033, "O": 0.055}, "rms_displacement_by_axis_at_298_K_Å": {"Mg": {"a": 0.07, "b": 0.075, "c": 0.071}, "Cd": {"a": 0.068, "b": 0.058, "c": 0.064}, "O": {"a": 0.074, "b": 0.074, "c": 0.073}}}, "ground_state": {"method": "r²SCAN", "program": "dft", "energy_above_hull_meV_per_atom": 83, "magnetic_order": "none"}, "notes_on_the_results": {"notes": ["The zone's boundary is listed only where a wave doubles the cell. The softest mode there has 93% of its kinetic energy on Cd, and moves the atoms mostly along a. Cd moves furthest.", "The spectrum has no gap wider than 6 cm⁻¹.", "The remaining notes are on the crystal's structure and ground state.", "Another structure of this formula, one built by analogy with a form of Ca₃CdO₄, in space group Cmmm, lies 6 meV per atom below the crystal."]}, "run_times": {"this_property": ["r²SCAN single point, 15 runs (8 atoms, 256 k-points): 9 to 23 s each on 4 vCPUs (AMD EPYC), summing to 4.6 min.", "r²SCAN single point, 42 runs: from 8 s (16 atoms, 128 k-points) to 23 s (32 atoms, 64 k-points) on 16 vCPUs (AMD EPYC), summing to 8.7 min.", "r²SCAN DFPT permittivity and Born charges with their ground state (8 atoms, 108 k-points, further k-points of its own for the field's response): 20 s on 4 vCPUs (AMD EPYC).", "phonopy, phonon spectrum and thermal properties from given force constants (8 atoms): 2 s on 4 vCPUs (Intel Xeon).", "phonopy, phonon density of states from given force constants (8 atoms): 2 s on 4 vCPUs (Intel Xeon).", "phonopy, phonon dispersion from given force constants (8 atoms): 1 s on 4 vCPUs (Intel Xeon).", "Together these used 2.6 vCPU-hours."]}}